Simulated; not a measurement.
{"formula": "K3HSe2O8", "space_group": "C2/c", "property": "elastic stiffness", "method": {"name": "r²SCAN, from the stresses under strains of about 1% with the atoms relaxed, at 0 K", "program": "dft", "known_error": "In our tests of r²SCAN on semiconductors and insulators without moments, the bulk modulus was typically 6% from the measured one (167 crystals), and the shear modulus 4%, mostly too high (57)."}, "notes": ["The constants are the independent ones, in Voigt's notation, with x along a and y in the plane of a and b.", "The first three moduli are a polycrystal's, as Hill's means of Reuss's and Voigt's bounds, and they give the sound speeds and the Debye temperature. The hydrostatic bulk modulus is a single crystal's, in the limit of zero pressure. The minimum conductivity is Cahill's estimate of what vibrations alone would carry in the same solid fully disordered, at high temperature, and isn't the crystal's.", "An elastically stable crystal can still have unstable vibrations.", "The remaining notes are on the crystal's structure and ground state.", "The gap in r²SCAN is typically 20 to 30% too narrow, by our tests."], "values": {"bulk_modulus_GPa": 26.2, "shear_modulus_GPa": 13.6, "young_modulus_GPa": 34.8, "poisson_ratio": 0.28, "elastically_stable": true, "elastic_constants_GPa": {"C11": 47.8, "C12": 12.6, "C13": 17.2, "C22": 40.8, "C23": 21.5, "C33": 47.7, "C44": 17.5, "C55": 14.5, "C66": 11.4, "C15": 1.5, "C25": 5.4, "C35": -1.3, "C46": 3.8}, "density_g_per_cm3": 3.11, "hydrostatic_bulk_modulus_GPa": 25.8, "bulk_modulus_bounds_GPa": [25.8, 26.5], "shear_modulus_bounds_GPa": [12.9, 14.3], "universal_anisotropy_index": 0.59, "bulk_over_shear_modulus": 1.92, "young_moduli_along_x_y_z_GPa": [40.8, 28.2, 32.6], "linear_compressibilities_along_x_y_z_per_TPa": [13.7, 16.9, 8.22], "longitudinal_sound_speed_km_per_s": 3.78, "transverse_sound_speed_km_per_s": 2.09, "mean_sound_speed_km_per_s": 2.33, "debye_temperature_K": 279, "minimum_lattice_thermal_conductivity_W_per_m_K": 0.72}, "structure": {"cell": {"a": 14.928, "b": 5.904, "c": 10.088, "beta": 103.78}, "sites": [["K", "4e", 0, 0.2391, 0.25], ["K", "8f", 0.1947, 0.2662, 0.6518], ["H", "4a", 0, 0, 0], ["Se", "8f", 0.1166, 0.2293, 0.9612], ["O", "8f", 0.0015, 0.1739, 0.9364], ["O", "8f", 0.1287, 0.4624, 0.8808], ["O", "8f", 0.155, 0.2506, 0.1267], ["O", "8f", 0.1592, 0.0082, 0.9001]], "relaxed_in": "r²SCAN", "starting_structure": "a measured one from the Crystallography Open Database"}, "ground_state": {"method": "r²SCAN", "program": "dft", "energy_above_hull_meV_per_atom": 0, "magnetic_order": "none"}, "run_times": {"this_property": ["r²SCAN relaxation in a fixed cell for the elastic constants, 9 runs (28 atoms, 50 k-points): from 13 s (2 steps) to 35 s (6 steps) on 16 vCPUs (AMD EPYC), summing to 4.0 min."]}}